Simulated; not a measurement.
{"formula": "Cr3C2", "space_group": "Pnma", "property": "vacancy", "of": {"defect": "C vacancy", "site": ["C", "4c", 0.0982, 0.25, 0.294], "charge": 0}, "method": {"name": "r²SCAN supercell, relaxed in a fixed cell", "program": "dft", "known_error": "In 25 pure metals the vacancy's energy was 0.3 eV from the measured one on average and up to 1.1 eV off; no alloy or metallic compound was checked, and of magnetic compounds only two oxides, whose O vacancies were 0.3 and 0.9 eV too high."}, "notes": ["It is in an antiferromagnetic supercell of 120 atoms that repeats every 10.1 Å.", "In the compound the chemical potential of C is at most its element's, and wherever it is lower, the vacancy costs less by as much.", "An element's sites are numbered in the order in which the structure lists them.", "The remaining notes are on the crystal's structure and ground state.", "r²SCAN can give a metal moments that are too large, or that the real one lacks, and can choose the wrong order."], "caution": "The crystal's structure or ground state is in some doubt; see the notes after the results.", "values": {"formation_energy_with_its_atom_put_in_its_element_eV": 0.33, "the_same_with_no_atom_moved_eV": 0.82, "element_as": "graphite (space group P6_3/mmc)", "change_of_net_moment_muB": 3.9}, "structure": {"cell": {"a": 5.543, "b": 2.795, "c": 11.504}, "sites": [["Cr", "4c", 0.0233, 0.25, 0.0971], ["Cr", "4c", 0.181, 0.25, 0.7269], ["Cr", "4c", 0.3674, 0.25, 0.9303], ["C", "4c", 0.0982, 0.25, 0.294], ["C", "4c", 0.2338, 0.25, 0.5461]], "relaxed_in": "r²SCAN", "starting_structure": "a measured one from the Crystallography Open Database"}, "ground_state": {"method": "r²SCAN", "program": "dft", "energy_above_hull_meV_per_atom": 0, "magnetic_order": "antiferromagnetic"}, "notes_on_the_results": {"notes": ["Of the sites that DFT relaxed, the cheapest is C1.", "Relaxing moves the nearest atoms: 7 Cr by 0.05 Å outwards on average.", "A learned potential (PET-OMat) gave DFT its first guess, and found no other low minimum by pushing the atoms around this vacancy. A further site was relaxed only with that potential, which puts C2 higher, though it can misrank them.", "The remaining notes are on the crystal's structure and ground state.", "Learned potentials relaxed some other structures of this formula and put them higher, and DFT didn't calculate them, so one may still be lower."]}, "run_times": {"this_property": ["Choice of a supercell: 1 s on 16 vCPUs (AMD EPYC).", "The learned potential PET-OMat, relaxations of a supercell with a vacancy (119 atoms, 2 defect positions): 51 s on 16 vCPUs (AMD EPYC).", "r²SCAN relaxation in a fixed cell, 2 runs (16 k-points, spin-polarised, 5 steps): 3.9 min (120 atoms) and 4.6 min (119 atoms) on 16 vCPUs (AMD EPYC).", "r²SCAN single point, 2 runs (spin-polarised): 64 s (20 atoms, 864 k-points) and 2.8 min (119 atoms, 16 k-points) on 16 vCPUs (AMD EPYC).", "r²SCAN single point (20 atoms, 96 k-points, spin-polarised): 36 s on 4 vCPUs (AMD EPYC).", "r²SCAN single point (119 atoms, 144 k-points, spin-polarised): 9.3 min on 32 vCPUs (AMD EPYC).", "Together these used 8.5 vCPU-hours.", "Its runs, timed or not, include those on the perfect crystal, but not any shared ones behind its element's energy."]}}